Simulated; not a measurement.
{"material": "amorphous Zn₀.₇Sc₀.₃O₀.₇N₀.₃ on 4H-SiC", "family": "amorphous insulators on GaN and silicon carbide", "design": {"channel": "4H-SiC", "host": "Zn", "guest": "Sc", "share": 0.3, "nitrogen": 0.3}, "what": "one cell of amorphous Zn₀.₇Sc₀.₃O₀.₇N₀.₃", "formula": "Sc20Zn47N20O47", "method": "Quenched from the melt with the learned potential PET-MAD, which also gave the vibrations, and relaxed with its cell in r²SCAN (our DFT code). The gap with vibrations is from one snapshot, so its difference from the gap at rest is noisy. A gap is at Γ. It passes over one filled level for every 20 anions, and up to as many empty ones that are spread over fewer than ten atoms. The optical permittivity is from r²SCAN in VASP.", "check_against_measurements": {"summary": "Barriers for holes were compared with 18 photoemission values from three groups, mostly of simple oxides on GaN. A change of insulator within one group's values was 0.63 eV off, against 1.03 eV for predicting no change, but among the metal oxides alone it was hardly better than predicting no change. Barriers for electrons failed the same check (1.6 eV off, no better than no change), and oxynitrides, the interface's own dipole and the other properties are unchecked.", "properties": {"barrier for holes": {"bar": "missed, with an error in a change of 0.63 eV, where 0.5 was allowed and predicting no change gives 1.03", "least_change_taken_as_resolved": "0.65 eV"}}, "failed": {"barrier for electrons": "an error in a change of 1.63 eV, against a bar of 0.50 and 1.60 for predicting no change"}}, "known_limit": "Against 12 measured cases on GaN and SiC, ten of this method's conduction edges were within about 0.8 eV, as often high as low. MgO's was about 3 eV too low, and that of an oxide of Al and Ti 1.5 eV too high. So a change in the barrier for electrons between insulators was no better than predicting none.", "caveats": ["By our own rule, a cell is partly crystallised if its cations' strongest Bragg peak is over half a perfect crystal's. Glassy ones have 0.15 to 0.4 of it, and some lie between.", "The hybrid's gaps of these glasses can miss those of real films by about 2 eV either way. Silica's is 9.9 eV against a measured 8.9 (Afanas'ev and Stesmans, 2000), and MgO's barriers on GaN are 2.3 eV for holes and 0.1 for electrons, against a measured 1.2 and 2.8 (Supardan and colleagues, 2019)."], "quench_ps": 15.3, "partly_crystallised": false, "density_g_cm3": 4.715, "optical_permittivity_zz": 4.844, "gap_ev": {"r2scan": 1.817, "hse06": 2.734, "dielectric_dependent_pbe0": 3.112, "dielectric_dependent_pbe0_with_vibrations": 2.938}, "cations": {"Sc": {"anions_around": 5.65, "median_bond_angstrom": 2.152}, "Zn": {"anions_around": 3.362, "median_bond_angstrom": 1.967}}, "largest_force_left_ev_angstrom": 0.028, "structure_from_learned_potential": {"lattice_angstrom": [[12.138, 0.0, 0.0], [0.0, 12.138, 0.0], [0.0, 0.0, 12.138]], "sites_fractional": [["O", 0.4195, 0.8294, 0.0723], ["O", 0.0201, 0.7659, 0.3622], ["O", 0.9949, 0.2243, 0.4675], ["Zn", 0.8111, 0.9521, 0.5647], ["O", 0.8037, 0.3655, 0.4294], ["Zn", 0.4402, 0.7877, 0.7343], ["Sc", 0.8474, 0.4115, 0.2691], ["Zn", 0.4746, 0.4555, 0.6136], ["Zn", 0.3459, 0.5303, 0.8435], ["Zn", 0.0794, 0.5284, 0.2104], ["O", 0.1929, 0.4076, 0.158], ["Sc", 0.801, 0.7764, 0.8142], ["Zn", 0.286, 0.7032, 0.3003], ["O", 0.287, 0.8473, 0.6935], ["Sc", 0.0989, 0.9115, 0.9353], ["Zn", 0.47, 0.6202, 0.9927], ["O", 0.615, 0.915, 0.1554], ["Sc", 0.5242, 0.7618, 0.1915], ["N", 0.186, 0.77, 0.9412], ["Zn", 0.245, 0.4816, 0.6433], ["Sc", 0.6492, 0.078, 0.1238], ["O", 0.9705, 0.942, 0.5771], ["O", 0.1037, 0.9895, 0.7791], ["O", 0.5999, 0.2301, 0.0347], ["O", 0.1866, 0.5385, 0.7919], ["Sc", 0.9472, 0.3973, 0.5061], ["N", 0.3087, 0.2574, 0.9534], ["O", 0.9192, 0.3042, 0.6536], ["Zn", 0.1815, 0.3996, 0.4156], ["O", 0.9668, 0.4333, 0.1389], ["O", 0.1953, 0.9046, 0.4926], ["O", 0.6836, 0.8096, 0.9211], ["Sc", 0.2856, 0.77, 0.5508], ["Zn", 0.3683, 0.2851, 0.8033], ["Zn", 0.9189, 0.5065, 0.0132], ["O", 0.855, 0.5833, 0.276], ["O", 0.4357, 0.6293, 0.2584], ["N", 0.0102, 0.7106, 0.7266], ["Zn", 0.7789, 0.215, 0.6321], ["Zn", 0.2971, 0.9242, 0.3549], ["Zn", 0.2759, 0.3918, 0.0178], ["Zn", 0.6322, 0.7756, 0.6145], ["Zn", 0.5783, 0.5065, 0.1655], ["N", 0.9336, 0.4467, 0.8624], ["O", 0.8256, 0.9605, 0.3421], ["Sc", 0.9184, 0.1764, 0.0734], ["Zn", 0.7236, 0.6713, 0.0155], ["N", 0.3721, 0.793, 0.3952], ["O", 0.7276, 0.3235, 0.7797], ["O", 0.9923, 0.1475, 0.9235], ["N", 0.9278, 0.5667, 0.5356], ["N", 0.6217, 0.7487, 0.3438], ["Zn", 0.4826, 0.899, 0.5056], ["O", 0.7956, 0.1003, 0.5115], ["Zn", 0.4444, 0.2226, 0.0233], ["N", 0.6893, 0.4033, 0.2111], ["Sc", 0.559, 0.9046, 0.9812], ["Zn", 0.434, 0.3911, 0.3951], ["Zn", 0.0856, 0.4275, 0.8217], ["Zn", 0.3395, 0.8063, 0.9234], ["O", 0.6652, 0.0354, 0.9488], ["O", 0.4193, 0.045, 0.5823], ["Zn", 0.8449, 0.6771, 0.6084], ["O", 0.4637, 0.0556, 0.0289], ["N", 0.5928, 0.6436, 0.0875], ["O", 0.039, 0.0392, 0.3285], ["Sc", 0.3329, 0.4995, 0.2033], ["O", 0.4548, 0.9031, 0.8506], ["O", 0.1023, 0.2719, 0.7901], ["Zn", 0.424, 0.0588, 0.8613], ["Zn", 0.6732, 0.9051, 0.3256], ["Zn", 0.801, 0.9602, 0.963], ["N", 0.5389, 0.4888, 0.4794], ["N", 0.8733, 0.6575, 0.9755], ["Sc", 0.0767, 0.3067, 0.2222], ["Zn", 0.3521, 0.9768, 0.109], ["O", 0.181, 0.1274, 0.5698], ["Zn", 0.7346, 0.6608, 0.3052], ["N", 0.2809, 0.0284, 0.2428], ["Zn", 0.451, 0.1186, 0.4477], ["O", 0.6722, 0.1517, 0.2682], ["Zn", 0.9372, 0.0383, 0.8139], ["Zn", 0.3249, 0.1784, 0.2815], ["Sc", 0.8915, 0.1365, 0.3726], ["Zn", 0.953, 0.6285, 0.3937], ["Sc", 0.1753, 0.1569, 0.9024], ["N", 0.7726, 0.8187, 0.6418], ["O", 0.2003, 0.0177, 0.0097], ["O", 0.7756, 0.616, 0.7531], ["N", 0.9188, 0.8899, 0.8843], ["Zn", 0.7165, 0.3323, 0.0788], ["O", 0.5698, 0.994, 0.4178], ["O", 0.2161, 0.6247, 0.5687], ["N", 0.1796, 0.6502, 0.1989], ["N", 0.0217, 0.8867, 0.1208], ["Sc", 0.0808, 0.2432, 0.6263], ["Zn", 0.9408, 0.7821, 0.0318], ["O", 0.8227, 0.0455, 0.1044], ["Sc", 0.0404, 0.9075, 0.4381], ["Zn", 0.0163, 0.8659, 0.7062], ["Zn", 0.5212, 0.1577, 0.647], ["Sc", 0.6755, 0.1909, 0.8745], ["Zn", 0.081, 0.7712, 0.213], ["O", 0.5199, 0.1795, 0.8007], ["Zn", 0.5756, 0.2888, 0.2557], ["O", 0.3047, 0.4798, 0.3689], ["Zn", 0.13, 0.1395, 0.423], ["N", 0.4512, 0.2385, 0.3527], ["O", 0.03, 0.4344, 0.3484], ["N", 0.3768, 0.4213, 0.7218], ["O", 0.6254, 0.2351, 0.5547], ["O", 0.082, 0.1782, 0.1195], ["O", 0.4221, 0.6775, 0.8489], ["O", 0.1911, 0.2535, 0.3323], ["N", 0.3325, 0.5389, 0.0135], ["O", 0.8115, 0.2615, 0.9786], ["Sc", 0.4978, 0.6608, 0.421], ["Sc", 0.2471, 0.0094, 0.6633], ["Sc", 0.9081, 0.2755, 0.8272], ["O", 0.8127, 0.1296, 0.7741], ["Zn", 0.2256, 0.6555, 0.043], ["Zn", 0.1467, 0.6945, 0.81], ["O", 0.9076, 0.2432, 0.2387], ["Zn", 0.0626, 0.6227, 0.5981], ["Zn", 0.6597, 0.1299, 0.4267], ["Zn", 0.659, 0.3884, 0.4789], ["N", 0.4858, 0.7555, 0.5832], ["O", 0.294, 0.1122, 0.7857], ["O", 0.1288, 0.3899, 0.5683], ["O", 0.4568, 0.3983, 0.1845], ["Sc", 0.1286, 0.0311, 0.1675], ["Zn", 0.9402, 0.6045, 0.824], ["Zn", 0.7765, 0.4657, 0.7789], ["Zn", 0.8987, 0.9407, 0.2088]]}, "structure_after_r2scan": {"lattice_angstrom": [[12.131, -0.097, -0.032], [-0.097, 11.952, 0.145], [-0.032, 0.145, 12.157]], "sites_fractional": [["O", 0.4105, 0.8304, 0.078], ["O", 0.0329, 0.7612, 0.368], ["O", 0.004, 0.224, 0.4627], ["Zn", 0.8162, 0.9482, 0.5466], ["O", 0.8009, 0.3691, 0.4294], ["Zn", 0.4381, 0.7861, 0.7398], ["Sc", 0.836, 0.4112, 0.2687], ["Zn", 0.4825, 0.4643, 0.6303], ["Zn", 0.3411, 0.5274, 0.8501], ["Zn", 0.0718, 0.5286, 0.1955], ["O", 0.1831, 0.4078, 0.1555], ["Sc", 0.8039, 0.7799, 0.8073], ["Zn", 0.2692, 0.6516, 0.3297], ["O", 0.2762, 0.8281, 0.6988], ["Sc", 0.0991, 0.9092, 0.9421], ["Zn", 0.47, 0.6164, 0.9988], ["O", 0.6053, 0.9153, 0.1576], ["Sc", 0.51, 0.7645, 0.2001], ["N", 0.1826, 0.7655, 0.9431], ["Zn", 0.2482, 0.4838, 0.6404], ["Sc", 0.6336, 0.0823, 0.1156], ["O", 0.9778, 0.9507, 0.5692], ["O", 0.1067, 0.9979, 0.7841], ["O", 0.595, 0.2382, 0.0201], ["O", 0.1888, 0.5488, 0.7828], ["Sc", 0.9467, 0.3967, 0.5063], ["N", 0.3006, 0.257, 0.9435], ["O", 0.9213, 0.2976, 0.6495], ["Zn", 0.1785, 0.4024, 0.4158], ["O", 0.9565, 0.4291, 0.1386], ["O", 0.2165, 0.9043, 0.4914], ["O", 0.6843, 0.8146, 0.9094], ["Sc", 0.2988, 0.7661, 0.5454], ["Zn", 0.3687, 0.2799, 0.798], ["Zn", 0.9143, 0.4983, 0.0057], ["O", 0.8524, 0.5869, 0.2767], ["O", 0.4643, 0.5903, 0.2558], ["N", 0.0158, 0.7206, 0.7203], ["Zn", 0.7823, 0.2072, 0.6304], ["Zn", 0.3149, 0.9111, 0.3431], ["Zn", 0.2531, 0.3815, 0.0165], ["Zn", 0.6346, 0.7661, 0.6153], ["Zn", 0.6008, 0.5385, 0.1782], ["N", 0.9398, 0.452, 0.854], ["O", 0.8234, 0.9605, 0.3386], ["Sc", 0.9125, 0.1814, 0.0761], ["Zn", 0.7244, 0.678, 0.0083], ["N", 0.373, 0.767, 0.3754], ["O", 0.7316, 0.3274, 0.7762], ["O", 0.9913, 0.155, 0.9283], ["N", 0.9307, 0.5649, 0.538], ["N", 0.6226, 0.7535, 0.3473], ["Zn", 0.4998, 0.9054, 0.5231], ["O", 0.794, 0.1017, 0.5028], ["Zn", 0.4336, 0.2352, 0.0314], ["N", 0.6736, 0.4056, 0.2097], ["Sc", 0.559, 0.8942, 0.983], ["Zn", 0.4306, 0.4001, 0.4244], ["Zn", 0.0915, 0.4289, 0.8126], ["Zn", 0.3358, 0.8082, 0.9303], ["O", 0.6595, 0.0347, 0.9475], ["O", 0.4221, 0.0378, 0.5913], ["Zn", 0.8489, 0.6779, 0.6038], ["O", 0.465, 0.0606, 0.033], ["N", 0.592, 0.6684, 0.0823], ["O", 0.047, 0.0344, 0.3321], ["Sc", 0.343, 0.4733, 0.194], ["O", 0.4508, 0.904, 0.8541], ["O", 0.1019, 0.2721, 0.7827], ["Zn", 0.427, 0.0637, 0.8707], ["Zn", 0.6673, 0.914, 0.3202], ["Zn", 0.7966, 0.9607, 0.9614], ["N", 0.5463, 0.4954, 0.4957], ["N", 0.8722, 0.6545, 0.9691], ["Sc", 0.0689, 0.3059, 0.2321], ["Zn", 0.3512, 0.9824, 0.1123], ["O", 0.1886, 0.1239, 0.5698], ["Zn", 0.7412, 0.6729, 0.3141], ["N", 0.2883, 0.0358, 0.2492], ["Zn", 0.4407, 0.1159, 0.4517], ["O", 0.649, 0.1549, 0.2596], ["Zn", 0.9379, 0.0431, 0.8222], ["Zn", 0.3354, 0.2006, 0.2716], ["Sc", 0.9005, 0.1285, 0.3752], ["Zn", 0.9635, 0.6165, 0.3899], ["Sc", 0.1738, 0.1538, 0.8917], ["N", 0.7751, 0.8193, 0.6328], ["O", 0.1998, 0.0196, 0.0144], ["O", 0.7714, 0.6219, 0.7482], ["N", 0.9193, 0.8917, 0.8875], ["Zn", 0.7046, 0.339, 0.0751], ["O", 0.5639, 0.9994, 0.4172], ["O", 0.2175, 0.6227, 0.5498], ["N", 0.1766, 0.6471, 0.2003], ["N", 0.0198, 0.8865, 0.1221], ["Sc", 0.0822, 0.2366, 0.6219], ["Zn", 0.9374, 0.7801, 0.0328], ["O", 0.8159, 0.0461, 0.1027], ["Sc", 0.0591, 0.9029, 0.442], ["Zn", 0.0155, 0.8794, 0.707], ["Zn", 0.5231, 0.1577, 0.6462], ["Sc", 0.6722, 0.1965, 0.8725], ["Zn", 0.0835, 0.7709, 0.2139], ["O", 0.5196, 0.1837, 0.7972], ["Zn", 0.5596, 0.2939, 0.2607], ["O", 0.304, 0.4855, 0.3641], ["Zn", 0.1439, 0.1373, 0.4207], ["N", 0.4516, 0.2518, 0.3786], ["O", 0.0273, 0.4405, 0.3478], ["N", 0.3751, 0.4255, 0.7269], ["O", 0.6325, 0.2327, 0.5585], ["O", 0.0734, 0.1775, 0.1315], ["O", 0.419, 0.6764, 0.8566], ["O", 0.196, 0.2602, 0.332], ["N", 0.3352, 0.5285, 0.0213], ["O", 0.8093, 0.272, 0.9809], ["Sc", 0.5032, 0.6555, 0.4205], ["Sc", 0.2545, 0.0048, 0.6642], ["Sc", 0.9077, 0.2789, 0.8254], ["O", 0.8122, 0.1305, 0.7775], ["Zn", 0.2278, 0.6502, 0.0476], ["Zn", 0.1663, 0.7167, 0.7916], ["O", 0.8984, 0.242, 0.2453], ["Zn", 0.066, 0.6276, 0.5982], ["Zn", 0.6568, 0.1398, 0.42], ["Zn", 0.6599, 0.3874, 0.4896], ["N", 0.4838, 0.7566, 0.5872], ["O", 0.3002, 0.1095, 0.7825], ["O", 0.1314, 0.3897, 0.5676], ["O", 0.4097, 0.3219, 0.1684], ["Sc", 0.1322, 0.0327, 0.1719], ["Zn", 0.9542, 0.613, 0.8226], ["Zn", 0.7811, 0.4717, 0.7755], ["Zn", 0.8951, 0.9395, 0.2051]]}, "run_times": ["r²SCAN and HSE06 on the channel's crystal in our DFT code (8 atoms): 8 s on 16 vCPUs (Intel Xeon).", "melt, quench and vibrations of the glass with PET-MAD, 6 runs (134 atoms): 1,525 to 3,620 s each on 4 vCPUs (AMD EPYC, Intel Xeon).", "r²SCAN relaxation of the glass in our DFT code, 6 runs (134 atoms): 184 to 1,358 s each on 16 vCPUs (Intel Xeon).", "levels of the glass in our DFT code, once with HSE06 and twice with dielectric-dependent PBE0, 6 runs (134 atoms): 688 to 2,129 s each on 16 vCPUs (Intel Xeon).", "melt and quench of the insulator on the channel with PET-MAD, 10 runs (304 atoms): 713 to 1,803 s each on 16 vCPUs (AMD EPYC, Intel Xeon).", "r²SCAN relaxation of the stack in our DFT code, 10 runs (400 atoms): 413 to 1,052 s each on 16 vCPUs (AMD EPYC, Intel Xeon)."]}